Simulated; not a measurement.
{"formula": "RbOsCl2F6", "space_group": "Pmmn", "property": "magnetic ground state among collinear orders", "method": {"name": "r²SCAN+rVV10", "program": "dft", "known_error": "On insulators without a U in our tests, it told rightly whether a magnet has a net moment or is an antiferromagnet in 124 of 135, missed measured ordered moments by 0.4 μB on average, and gave an order to 9 of 22 that really have none. Its competing phases and elements may have used any of our builds. Put on one zero, their energies agreed within 0.13 meV per atom in nine of ten, but about one magnetic run in fifty ended in another state."}, "notes": ["The moments are spins alone, and a site's is that within a sphere whose radius is about 0.4 of its atom's shortest bond. That holds only a third to three quarters of a 4d or 5d ion's spin.", "A label such as F1 counts that element's sites, in the structure's order.", "The values with spin–orbit coupling rest on a further run, with no atom moved and the spins started along c. All the others leave it out.", "Without a U, the gap in r²SCAN+rVV10 of a compound with moments on an open d shell can be several times too narrow.", "With spin–orbit coupling a gap in r²SCAN+rVV10 is usually too narrow, so it needn't be nearer the real one than the gap without.", "The magnetic orders were compared without spin–orbit coupling, which is strong on Os, and can change which is lowest."], "caution": "Some of these results are doubtful; see the notes after them.", "values": {"magnetic_order": "antiferromagnetic", "kind_of_order_is_decided_in_this_method": true, "net_moment_μB_per_formula_unit": 0.0, "site_moments_μB": {"Os": [1.37, -1.37], "F1": [0.12, -0.12], "F2": [0.15, -0.15], "F3": [0.09, -0.09]}, "with_spin_orbit": {"sizes_of_spin_moments_μB": {"Os": 1.33}}, "without_it_on_the_same_k_points": {"sizes_of_spin_moments_μB": {"Os": 1.37}}, "list_of_orders": [{"order": "spins opposed in all of the Os–Os pairs at 5.69 Å, none at 7.30 Å and none at 7.41 Å", "energy_meV_per_magnetic_atom": -1.3}, {"order": "the ground state's order (spins opposed in all of the Os–Os pairs at 5.69 Å, all at 7.30 Å and none at 7.41 Å)", "energy_meV_per_magnetic_atom": -1.2}, {"order": "spins opposed in half of the Os–Os pairs at 5.69 Å, half at 7.30 Å and none at 7.41 Å", "energy_meV_per_magnetic_atom": -0.9}, {"order": "spins opposed in half of the Os–Os pairs at 5.69 Å, half at 7.30 Å and all at 7.41 Å", "energy_meV_per_magnetic_atom": -0.9}, {"order": "parallel spins", "energy_meV_per_magnetic_atom": 0}]}, "structure": {"origin_choice": 2, "cell": {"a": 6.268, "b": 7.409, "c": 8.414}, "sites": [["Rb", "2a", 0.25, 0.25, 0.0869], ["Os", "2b", 0.25, 0.75, 0.3239], ["Cl", "4e", 0.25, 0.615, 0.7924], ["F", "4e", 0.25, 0.4956, 0.3199], ["F", "4f", 0.5348, 0.25, 0.5238], ["F", "4f", 0.5362, 0.25, 0.8398]], "relaxed_in": "r²SCAN+rVV10", "starting_structure": "a calculated one from the Alexandria database"}, "ground_state": {"method": "r²SCAN+rVV10", "program": "dft", "energy_above_hull_meV_per_atom": 84}, "notes_on_the_results": {"notes": ["By their coarse meshes of k-points, the list's energies can be several meV off.", "The crystal's relaxation moved far from the starting structure.", "Spins are opposed in all of the Os–Os pairs at 5.69 Å and in none at 6.27 Å. The spins form alternating (010) layers, 3.7 Å apart.", "This is the lowest state found from 13 collinear starts. The list's distances and energies, per Os, are from rougher runs with fewer k-points, on the structure relaxed from parallel spins. With the full k-points, and relaxed only where that promised a gain, this state lies 1.2 meV per Os below parallel spins. Relaxing this order promised next to no gain, so its structure is the one to which the parallel start relaxed. The list leaves out further states, from 0.0 up."]}}